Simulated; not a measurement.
{"formula": "NiPd2Te4", "space_group": "C2/m", "property": "orbital make-up of the electronic states", "method": {"name": "r²SCAN, with Löwdin's projections of the states", "program": "our DFT code", "known_error": "In our tests on 61 crystals, our DFT code and VASP agreed within 0.05 eV on a centre and 1 point on a share nine times in ten, but another choice of orbitals often changes a share by 10 to 60% of itself, and typically moves a centre by 0.1 eV, or by 0.3 for an early metal's d and 0.7 for a metal's p."}, "notes": ["Our DFT code projects the states on free atoms' orbitals, made orthogonal by Löwdin's method, and our own script averages over energy, so counts and shares are approximate.", "A shell's centre is the mean energy of the middle 80% of its filled states, over all its element's atoms, and its marks are the means around their 10% and 90% points. Its count includes its share of the bonds, so a formally empty shell has one too.", "Energies are from the Fermi level, and states are counted down to −12 eV, or −17 for Te 5s and Te 5p. A shell may have gaps between its marks, so its centre is a mean and needn't be a level. Weight in a distant band can pull a mark far out, and the centre too.", "Densities of states are of both spins, and are converged to about 5%, except beside narrow peaks and in dips. Those at the Fermi level are averaged over about 0.1 eV, so beside a steep edge they take in its tail.", "The rest of the states lies in shells that aren't named, such as most elements' outer s, or in no orbital, as between the atoms. Most metals' empty p shells aren't projected on, so their neighbours' counts and shares take in part of that weight.", "These states are calculated without spin–orbit coupling, which would split Te 5p."], "structure": {"cell": {"a": 12.935, "b": 4.111, "c": 6.981, "beta": 122.87}, "sites": [["Ni", "2a", 0, 0, 0], ["Pd", "4i", 0.2583, 0, 0.244], ["Te", "4i", 0.1109, 0, 0.7743], ["Te", "4i", 0.3749, 0, 0.718]], "relaxed_in": "r²SCAN", "starting_structure": "a calculated one from the Alexandria database"}, "values": {"filled_shells": {"Ni 3d": {"electrons_per_atom": 8.9, "centre_eV": -1.97, "lower_mark_eV": -3.7, "upper_mark_eV": -0.8}, "Pd 4d": {"electrons_per_atom": 9.2, "centre_eV": -3.56, "lower_mark_eV": -5.2, "upper_mark_eV": -1.8}, "Te 5s": {"electrons_per_atom": 1.9, "centre_eV": -11.92, "lower_mark_eV": -13.1, "upper_mark_eV": -6.6}, "Te 5p": {"electrons_per_atom": 4.2, "centre_eV": -3.81, "lower_mark_eV": -6.1, "upper_mark_eV": -0.9}}, "states_at_the_fermi_level_per_eV_per_atom": 0.48, "mean_states_per_eV_per_atom_in_ranges_from_the_fermi_level": {"−1.5 to 0 eV": 0.66, "−0.3 to 0 eV": 0.49, "0 to 0.3 eV": 0.56, "0 to 1.5 eV": 0.59}, "shares_at_the_fermi_level_percent": {"Te 5p": 57, "Pd 4d": 18, "Ni 3d": 16, "Te 5s": 4, "the rest": 5}, "states_at_the_fermi_level_per_eV_per_atom_of_its_element": {"Ni 3d": 0.53, "Pd 4d": 0.31, "Te 5s": 0.035, "Te 5p": 0.49}}, "ground_state": {"method": "r²SCAN", "program": "our DFT code", "energy_above_hull_meV_per_atom": 34, "magnetic_order": "none"}, "notes_on_the_results": {"notes": ["Within 1.5 eV of the Fermi level the density of states, per eV and atom and averaged over about 0.1 eV, is highest (1.00) at the lower end of that range. Within 1.5 eV of the Fermi level it is lowest (0.48) at −0.10 eV."]}, "run_times": {"this_property": ["Our DFT code, r²SCAN single point with density of states (7 atoms, 10×10×10 k-mesh, 19×19×19 k-mesh for the density of states): 83 s on 16 vCPUs (AMD EPYC)."]}}